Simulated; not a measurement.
{"material": "amorphous SiO₂/largely crystalline HfO₂ with an oxide layer of 50% Sc and 50% W", "family": "dipole layers between amorphous silica and largely crystalline hafnia", "design": {"dopant": "W", "codopant": "Sc", "share": 50}, "added_cations_1e14_per_cm2": {"Sc": 3.63, "W": 3.63}, "method": "Learned potentials made this structure. NEP89 quenched the two films, and PET-MAD relaxed them, and then, with every mass set to 25 u, melted the middle of the stack at 5000 K, held it at 3200 K for 4.5 ps, cooled it to 1400 K in 9 ps and then to 100 K, and relaxed it. r²SCAN at 500 eV (PAW, Γ point, dipole correction) then relaxed it for up to 12 steps, towards 0.12 eV/Å. Atoms tagged 0 stayed where the potentials put them, and those tagged 2 moved as one body. The undoped stacks' and crystalline oxides' values were calculated beforehand in the DFT code, with the same PAW files. A threshold shift is the vacuum step of a blank, which is the same stack with a layer of HfO₂, less this stack's.", "check_against_measurements": "This method missed its check: for six elements, differences between mean shifts were 0.32 V off, where 0.25 was allowed and predicting no change gives 0.44. That supports a large change's direction, and not its size. The other quantities are unchecked. Measured with Sc alone, in other stacks: −0.05 V for a whole film of its oxide, with fixed charge taken out (Adachi et al., ECS Transactions 11(4), 157, 2007). No measured shift was compared for W.", "limits": "There is no silicon channel, gate metal or fixed charge, and the layer was put at the interface by hand. The potentials have no explicit long-range electrostatics. PET-MAD's energies favour large dipoles more than r²SCAN's do, so it probably exaggerates differences between layers. The slab's free faces can set its gap. The melt's height is fixed by an assumed volume for each oxide, which the added thickness mostly repeats.", "note": "This is one small glass. Its step scatters from glass to glass by 0.6 to 1.2 V, depending on the layer, so only the mean of many is a prediction. A state's shares are as the DFT code divides it among the atoms, and another division would give other shares.", "zero_of_the_shifts": "The blank only adds HfO₂ to HfO₂, which should shift nothing, yet its vacuum step lies 0.26 ± 0.05 V from that of the stack with no layer, for an unknown cause. So the zero of these shifts is unsure by about that much, and those from the blank were mostly more negative than the measured ones. This layer's mean shift is negative from the blank and positive from the stack with no layer, so the calculation doesn't show which way it moves a threshold.", "threshold_shift_of_all_cells_V": {"mean": -0.121, "standard_error": 0.074, "cells": 128, "mean_from_the_stack_with_no_layer": 0.144}, "r2SCAN": {"vacuum_step_hafnia_less_silica_eV": -1.497, "slab_gap_eV": 2.64, "highest_filled_state_shares": {"O": 0.92, "Si": 0.01, "Hf": 0.0, "W": 0.0, "Sc": 0.06}, "lowest_empty_state_shares": {"O": 0.37, "Si": 0.0, "Hf": 0.1, "W": 0.53, "Sc": 0.0}, "threshold_shift_V": 0.521, "largest_force_left_eV_per_angstrom": 0.11, "dopants": {"Sc": {"effective_coordination_number": 3.89, "oxygen_bond_angstrom": 2.029, "share_of_its_oxygens_on_Si": 0.29, "share_of_its_oxygens_on_Hf": 0.36}, "W": {"effective_coordination_number": 4.43, "oxygen_bond_angstrom": 1.823, "share_of_its_oxygens_on_Si": 0.06, "share_of_its_oxygens_on_Hf": 0.72}}, "Si_O_Si_bridges": 45, "oxygens_on_one_Si": 6, "O_O_bonds": 0}, "structure_from_the_learned_potentials": {"cell_angstrom": [10.5, 10.5, 30.0], "elements": "O O O O O O Si O Si Si Si O O O O O Si Si Si O O O O O O Si Si Si O O O Si O O O O Si O O O O Si O O O O Si Si O O Si Si O O Si O O O O O Si Si Si Si O O O Si O O O Si O O Hf O O Hf O Hf O O O Hf O Hf O O O O Hf O Hf Hf Hf Hf O O O O O O Hf O O O Hf O Hf O O O O Hf O O Hf Hf O O O Hf O O Hf O Hf O O O Hf Hf O O O Hf Hf O O O O Hf O O O O O O W O O O O O O O W W Sc O W Sc O Sc O O Sc O O O", "tags": "10111001101101000101001001100010000101111001000010001111001111100101010121112212222122111221211121121122211112112222121221122112211122122111222111111111111111111111111111", "positions_angstrom": [[7.628, 2.575, 9.88], [5.072, 6.774, 6.544], [5.897, 5.63, 9.711], [7.982, 4.324, 11.756], [0.605, 8.234, 11.932], [7.881, 7.636, 6.207], [1.552, 8.604, 6.549], [5.582, 8.191, 10.582], [4.304, 5.319, 9.769], [4.148, 9.952, 6.382], [8.328, 0.121, 11.912], [3.666, 6.474, 10.653], [2.979, 3.093, 6.451], [3.337, 2.33, 12.497], [3.766, 5.393, 8.274], [9.77, 1.144, 8.639], [4.413, 2.364, 6.683], [4.154, 7.86, 11.292], [8.202, 1.289, 9.042], [3.895, 3.954, 10.503], [1.189, 4.68, 8.033], [5.832, 3.13, 6.375], [2.014, 0.164, 12.341], [2.469, 7.542, 7.414], [9.342, 5.638, 5.486], [0.764, 6.667, 11.574], [3.524, 0.79, 12.009], [9.357, 4.074, 5.932], [6.7, 7.83, 8.398], [0.802, 9.751, 7.413], [1.052, 6.556, 9.988], [0.252, 5.694, 8.894], [4.373, 0.968, 5.834], [9.897, 6.681, 7.894], [2.63, 5.498, 5.951], [7.937, 6.814, 10.566], [3.447, 0.871, 8.836], [7.506, 9.414, 12.713], [0.695, 9.936, 10.03], [5.804, 3.049, 11.935], [4.764, 0.097, 12.713], [7.42, 2.819, 6.655], [1.883, 1.278, 8.653], [4.079, 4.743, 13.101], [0.444, 3.66, 5.844], [4.423, 2.023, 8.271], [1.805, 4.212, 6.576], [0.62, 0.262, 8.652], [9.82, 10.416, 12.539], [3.784, 10.035, 7.974], [9.432, 7.019, 6.353], [6.34, 7.835, 6.821], [2.917, 8.822, 10.903], [9.643, 4.88, 9.774], [6.54, 7.131, 9.827], [1.863, 5.882, 12.393], [8.34, 2.939, 5.246], [7.462, 1.465, 7.588], [1.546, 9.832, 16.44], [3.764, 0.78, 10.401], [4.288, 3.535, 12.026], [8.774, 5.485, 11.006], [2.718, 5.423, 13.652], [3.541, 6.37, 6.999], [8.438, 3.956, 7.33], [8.078, 0.103, 10.235], [2.795, 9.296, 5.677], [7.324, 2.876, 11.455], [5.598, 9.187, 6.257], [7.898, 1.652, 12.337], [0.24, 7.899, 5.81], [1.488, 9.477, 11.342], [7.813, 3.171, 22.735], [0.079, 2.38, 18.698], [8.431, 6.679, 20.171], [1.887, 4.489, 14.667], [7.812, 10.172, 22.736], [3.974, 1.417, 23.233], [5.428, 1.028, 18.438], [1.309, 6.666, 24.328], [7.856, 1.419, 24.693], [10.341, 6.668, 22.934], [10.34, 3.168, 22.936], [3.193, 3.23, 20.586], [2.603, 4.917, 24.704], [1.309, 3.166, 24.328], [8.997, 8.351, 21.048], [8.802, 6.942, 14.771], [0.563, 7.189, 16.694], [7.856, 4.918, 24.691], [6.563, 3.166, 24.322], [1.186, 8.588, 20.624], [9.226, 4.917, 23.22], [9.942, 3.208, 20.413], [1.128, 6.333, 20.842], [1.411, 0.892, 17.905], [0.163, 1.417, 24.748], [4.061, 8.427, 21.097], [5.711, 5.815, 17.252], [5.417, 1.416, 24.754], [1.321, 4.255, 20.541], [2.67, 9.811, 18.678], [1.309, 10.166, 24.328], [0.162, 4.918, 24.75], [2.563, 6.67, 22.747], [7.959, 7.156, 17.95], [6.668, 4.317, 18.257], [6.519, 5.933, 19.878], [9.526, 3.057, 17.137], [10.339, 10.166, 22.937], [9.338, 1.466, 21.122], [10.489, 9.822, 18.494], [5.087, 10.166, 22.941], [6.563, 6.665, 24.322], [2.604, 1.42, 24.705], [5.416, 8.415, 24.753], [1.337, 8.211, 18.358], [9.226, 1.417, 23.221], [8.404, 3.658, 19.155], [2.561, 3.171, 22.745], [7.814, 6.67, 22.735], [4.545, 6.769, 20.162], [4.855, 3.538, 19.209], [2.604, 8.419, 24.702], [3.976, 8.416, 23.231], [2.579, 6.683, 19.469], [1.902, 5.575, 16.343], [5.416, 4.916, 24.753], [7.855, 8.418, 24.69], [3.936, 5.058, 21.124], [9.962, 10.114, 20.412], [2.807, 10.128, 20.634], [0.162, 8.415, 24.75], [5.087, 3.166, 22.941], [2.695, 2.289, 18.88], [6.563, 10.165, 24.323], [9.227, 8.416, 23.22], [4.488, 7.765, 12.846], [0.242, 1.67, 16.235], [8.075, 4.498, 16.77], [5.088, 6.666, 22.939], [3.974, 4.916, 23.232], [2.561, 10.173, 22.746], [9.451, 5.172, 21.099], [0.177, 4.662, 16.794], [5.898, 7.883, 15.516], [3.832, 9.445, 14.949], [1.183, 0.749, 20.366], [4.066, 2.757, 17.528], [1.095, 8.784, 14.227], [5.703, 3.106, 16.851], [2.89, 7.55, 17.004], [7.98, 1.63, 17.188], [6.918, 9.479, 17.111], [10.369, 6.764, 19.32], [5.156, 8.028, 18.559], [2.43, 8.555, 15.43], [6.244, 7.537, 17.206], [5.596, 9.123, 13.649], [9.832, 6.106, 12.07], [7.06, 0.422, 18.112], [9.284, 8.471, 13.675], [3.166, 1.494, 16.643], [9.234, 6.251, 16.447], [9.262, 9.793, 15.097], [3.808, 1.378, 21.131], [0.221, 0.265, 14.63], [7.964, 10.42, 19.55], [3.229, 4.305, 17.143], [2.834, 6.698, 14.711]]}, "structure_after_r2SCAN": {"cell_angstrom": [10.5, 10.5, 30.0], "elements": "O O O O O O Si O Si Si Si O O O O O Si Si Si O O O O O O Si Si Si O O O Si O O O O Si O O O O Si O O O O Si Si O O Si Si O O Si O O O O O Si Si Si Si O O O Si O O O Si O O Hf O O Hf O Hf O O O Hf O Hf O O O O Hf O Hf Hf Hf Hf O O O O O O Hf O O O Hf O Hf O O O O Hf O O Hf Hf O O O Hf O O Hf O Hf O O O Hf Hf O O O Hf Hf O O O O Hf O O O O O O W O O O O O O O W W Sc O W Sc O Sc O O Sc O O O", "tags": "10111001101101000101001001100010000101111001000010001111001111100101010121112212222122111221211121121122211112112222121221122112211122122111222111111111111111111111111111", "positions_angstrom": [[7.634, 2.582, 9.875], [5.072, 6.774, 6.544], [5.904, 5.641, 9.717], [8.014, 4.326, 11.766], [0.61, 8.261, 11.95], [7.881, 7.636, 6.207], [1.552, 8.604, 6.549], [5.616, 8.208, 10.593], [4.308, 5.343, 9.769], [4.148, 9.952, 6.382], [8.354, 0.154, 11.912], [3.685, 6.511, 10.647], [2.979, 3.093, 6.451], [3.358, 2.366, 12.499], [3.766, 5.393, 8.274], [9.77, 1.144, 8.639], [4.413, 2.364, 6.683], [4.182, 7.888, 11.298], [8.202, 1.289, 9.042], [3.891, 3.985, 10.509], [1.189, 4.68, 8.033], [5.832, 3.13, 6.375], [2.034, 0.199, 12.341], [2.469, 7.542, 7.414], [9.342, 5.638, 5.486], [0.78, 6.694, 11.582], [3.538, 0.827, 12.004], [9.357, 4.074, 5.932], [6.7, 7.83, 8.398], [0.802, 9.751, 7.413], [1.053, 6.556, 9.994], [0.252, 5.694, 8.894], [4.373, 0.968, 5.834], [9.897, 6.681, 7.894], [2.63, 5.498, 5.951], [7.956, 6.816, 10.569], [3.447, 0.871, 8.836], [7.547, 9.453, 12.731], [0.71, 9.938, 10.033], [5.815, 3.082, 11.92], [4.793, 0.141, 12.691], [7.42, 2.819, 6.655], [1.883, 1.278, 8.653], [4.114, 4.8, 13.092], [0.444, 3.66, 5.844], [4.423, 2.023, 8.271], [1.805, 4.212, 6.576], [0.62, 0.262, 8.652], [9.853, 10.469, 12.534], [3.784, 10.035, 7.974], [9.432, 7.019, 6.353], [6.34, 7.835, 6.821], [2.928, 8.837, 10.933], [9.646, 4.876, 9.766], [6.558, 7.137, 9.832], [1.894, 5.967, 12.436], [8.34, 2.939, 5.246], [7.462, 1.465, 7.588], [1.646, 9.951, 16.496], [3.77, 0.79, 10.398], [4.302, 3.578, 12.029], [8.797, 5.49, 11.006], [2.785, 5.519, 13.674], [3.541, 6.37, 6.999], [8.438, 3.956, 7.33], [8.085, 0.112, 10.242], [2.795, 9.296, 5.677], [7.332, 2.896, 11.448], [5.598, 9.187, 6.257], [7.904, 1.673, 12.333], [0.24, 7.899, 5.81], [1.5, 9.503, 11.357], [8.007, 3.385, 22.776], [0.24, 2.57, 18.742], [8.606, 6.863, 20.185], [1.991, 4.59, 14.724], [8.006, 10.386, 22.777], [4.168, 1.631, 23.274], [5.503, 1.18, 18.502], [1.502, 6.88, 24.369], [8.05, 1.633, 24.734], [10.534, 6.882, 22.975], [10.534, 3.382, 22.977], [3.384, 3.436, 20.614], [2.797, 5.131, 24.745], [1.503, 3.38, 24.369], [9.172, 8.525, 21.08], [8.927, 7.035, 14.78], [0.705, 7.342, 16.708], [8.05, 5.132, 24.732], [6.757, 3.379, 24.363], [1.349, 8.782, 20.687], [9.42, 5.131, 23.261], [10.119, 3.425, 20.442], [1.284, 6.547, 20.892], [1.543, 1.058, 17.953], [0.356, 1.63, 24.789], [4.248, 8.638, 21.137], [5.858, 5.986, 17.27], [5.61, 1.63, 24.795], [1.508, 4.456, 20.561], [2.808, 9.98, 18.712], [1.503, 10.379, 24.369], [0.356, 5.132, 24.791], [2.756, 6.884, 22.788], [8.112, 7.305, 17.948], [6.817, 4.505, 18.288], [6.684, 6.148, 19.906], [9.666, 3.209, 17.182], [10.532, 10.38, 22.978], [9.53, 1.685, 21.162], [10.622, 10.0, 18.557], [5.281, 10.38, 22.982], [6.757, 6.879, 24.362], [2.797, 1.634, 24.746], [5.61, 8.629, 24.794], [1.476, 8.381, 18.381], [9.42, 1.631, 23.262], [8.584, 3.93, 19.212], [2.755, 3.385, 22.786], [8.007, 6.884, 22.776], [4.701, 6.98, 20.194], [5.025, 3.736, 19.243], [2.798, 8.633, 24.743], [4.169, 8.63, 23.272], [2.739, 6.894, 19.518], [2.046, 5.69, 16.384], [5.61, 5.13, 24.794], [8.049, 8.632, 24.731], [4.119, 5.266, 21.164], [10.111, 10.309, 20.467], [2.972, 10.326, 20.667], [0.356, 8.629, 24.791], [5.281, 3.38, 22.982], [2.865, 2.433, 18.931], [6.757, 10.379, 24.364], [9.42, 8.63, 23.261], [4.531, 7.8, 12.851], [0.326, 1.786, 16.287], [8.21, 4.636, 16.796], [5.281, 6.879, 22.98], [4.168, 5.13, 23.273], [2.755, 10.386, 22.787], [9.656, 5.4, 21.147], [0.322, 4.804, 16.851], [6.045, 8.075, 15.546], [3.869, 9.536, 14.934], [1.342, 0.92, 20.387], [4.223, 2.879, 17.57], [1.129, 8.884, 14.26], [5.84, 3.263, 16.884], [3.023, 7.673, 17.015], [8.077, 1.821, 17.334], [7.069, 9.646, 17.214], [10.544, 6.963, 19.346], [5.283, 8.204, 18.58], [2.474, 8.653, 15.456], [6.388, 7.712, 17.232], [5.627, 9.185, 13.644], [9.866, 6.091, 12.064], [7.159, 0.591, 18.224], [9.344, 8.579, 13.69], [3.29, 1.663, 16.652], [9.38, 6.378, 16.46], [9.309, 9.911, 15.126], [3.971, 1.582, 21.179], [0.28, 0.365, 14.696], [8.07, 10.615, 19.667], [3.379, 4.438, 17.193], [2.912, 6.808, 14.72]]}, "run_times": ["melt and quench of 2 cells with the learned potential PET-MAD, 64 runs (170 atoms): 4,254 to 5,451 s each on 4 vCPUs (AMD EPYC).", "r²SCAN relaxation, 128 runs (170 atoms): 150 to 1,060 s each on 16 vCPUs (AMD EPYC, Intel Xeon).", "HSE06 single point, 4 runs (170 atoms): 448 to 1,343 s each on 16 vCPUs (AMD EPYC, Intel Xeon)."]}